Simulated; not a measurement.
{"formula": "YSc2Ru3", "space_group": "P4/mmm", "property": "Bader charges", "method": {"name": "r²SCAN, with Bader's analysis of the density", "program": "our DFT code", "known_error": "In our tests on over 100 crystals, our DFT code's and VASP's mean charges of an element differed by 0.01 e in the median, and by about 0.3 e at most, in perchlorates, where our DFT code's match a calculation with all the electrons."}, "notes": ["A Bader charge is not an oxidation state: in a salt it's usually smaller, and in an alloy it also counts how the atoms share the space.", "Our own script averages the atoms' charges, and gives any maximum of the density on a bond between two like atoms of a non-metal or metalloid to those atoms.", "Electrons between the atoms, as in an electride, count as an atom's unless the density has a maximum there."], "values": {"mean_charges_e": {"Y": 1.45, "Sc": 1.49, "Ru": -1.48}, "mean_basin_volumes_Å3": {"Y": 13.9, "Sc": 10.2, "Ru": 23.2}}, "structure": {"cell": {"a": 3.258, "c": 9.786}, "sites": [["Y", "1a", 0, 0, 0], ["Sc", "2g", 0, 0, 0.3389], ["Ru", "1d", 0.5, 0.5, 0.5], ["Ru", "2h", 0.5, 0.5, 0.1804]], "relaxed_in": "r²SCAN", "starting_structure": "a calculated one from the Alexandria database"}, "ground_state": {"method": "r²SCAN", "program": "our DFT code", "energy_above_hull_meV_per_atom": 34, "magnetic_order": "none"}, "run_times": {"this_property": ["Our DFT code, r²SCAN single point with Bader charges (6 atoms, 864 k-points): 14 s on 4 vCPUs (AMD EPYC)."]}}